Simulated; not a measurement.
{"title": "Ge₂H₆(g) → GeH₃* + GeH₃*, at the two atoms of one dimer (bare Ge and bare Ge) on otherwise H-covered Si₀.₅Ge₀.₅(001)-2×1, strained to the lattice of Si (−2.0%)", "sort": "dissociative adsorption", "process": "epitaxy on Si₀.₅Ge₀.₅ from the vapour, or its doping, pretreatment or contamination", "equation": "Ge₂H₆(g) → GeH₃* + GeH₃*", "surface": "H-covered Si₀.₅Ge₀.₅(001)-2×1, strained to the lattice of Si (−2.0%): rows of dimers, eight to a cell. Each dangling bond bears H, except at the reacting site. The site is the two atoms of one dimer (Ge and Ge), which are bare. What it costs to uncover a site isn't counted. In the equation, * marks a group on the surface.", "molecules": ["digermane"], "series": [{"series": "dissociative adsorption, as the crystal changes (reaction: Ge₂H₆(g) → GeH₃* + GeH₃*; face: (001)-2×1; cover of the other sites: H; strain: that of growth on Si; at the two atoms of one dimer (bare Ge and bare Ge))", "what_changes": "the crystal", "here": "Si₀.₅Ge₀.₅"}, {"series": "dissociative adsorption, as the site's atoms change (reaction: Ge₂H₆(g) → GeH₃* + GeH₃*; crystal: Si₀.₅Ge₀.₅; face: (001)-2×1; cover of the other sites: H; site: the two atoms of one dimer; strain: that of growth on Si)", "what_changes": "the site's atoms", "here": "at the two atoms of one dimer (bare Ge and bare Ge)"}, {"series": "dissociative adsorption, as the reaction changes (crystal: Si₀.₅Ge₀.₅; face: (001)-2×1; cover of the other sites: H; strain: that of growth on Si; at the two atoms of one dimer (bare Ge and bare Ge))", "what_changes": "the reaction", "here": "Ge₂H₆(g) → GeH₃* + GeH₃*"}], "method": {"slab": "The slab has 7 atomic layers, and was built, before its strain, at the weighted mean of the r²SCAN+rVV10 lattice constants of Si and Ge. Its atoms are in one fixed random arrangement, apart from the site's, and other arrangements would give other values. Its lowest two layers are held, as is the underside's ending of H. The top's reconstruction and cover were chosen, and weren't tested against others. For this record DFT relaxed all but the 64 held atoms of the slab's 158 (Ge₅₇Si₅₅H₄₆), in a periodic cell of 15.37 by 15.37 Å at 90° (2.36 nm²) that is 27.5 Å high.", "dft": "Plane-wave PAW DFT in our DFT code, with a cutoff of 510 eV (around which the plane waves fade out), the single k-point (0.25, 0.25), Gaussian smearing of 0.02 eV and a dipole correction. Each gas is one molecule in a box, at the same cutoff. Structures were converged on r²SCAN+rVV10's own forces, to 0.03 eV/Å unless a doubt says otherwise, by our optimiser, in which a learned potential only chooses the next point. Each energy is then a single point with a search for lower electronic states, magnetic ones included. The values in HSE06-D3(BJ), rev-vdW-DF2 and RPBE are such single points on r²SCAN+rVV10's structures, and not those methods' own minima or saddles. RPBE has no dispersion term, so can put a state that dispersion binds, as it does a large adsorbed molecule, far too high.", "search": "Paths were searched with the potential PET-MAD (PET-MAD-S 1.6, learned from r²SCAN without spin), with D3(BJ) added. From 2 choices of reacting atoms it relaxed 107 poses with the bonds half made, tried to climb from 17 of them to saddles, and drove the bonds from 10 other starts, and found 11 paths, repeats included. 2 of the lowest paths were then tried in DFT. The record gives one that runs downhill from the gas if there is one, and otherwise the lowest, preferring those without side reactions. Each saddle has a negative curvature in DFT, and was followed down on both sides. A lower path, or another reaction altogether, may exist. Any barrier between the gas and the path's start wasn't searched for in DFT.", "clusters": "A value “on a cluster” is the slab's in HSE06-D3(BJ), plus the named method's less HSE06-D3(BJ)'s on H18Ge8Si3, which is cut from each structure around the reacting atoms, with H on its 12 cut bonds. A gas is its own cluster. Those runs are our DFT code's, all-electron and scalar-relativistic, with the functionals in x2c-TZVPPall with added diffuse functions, and with no counterpoise correction. Whatever the cluster leaves out, such as most of a molecule's binding by dispersion, stays the hybrid's. As a test of the cut, the change from r²SCAN+rVV10 to HSE06-D3(BJ) in the barrier differs by 0.07 eV between cluster and slab, or 7% of that value.", "zero_point_terms": "They are harmonic, from the vibrations of 14 atoms at and around the reacting bonds, with all the others held. Each is for r²SCAN+rVV10's own states, and needn't suit a method whose value is between others.", "warnings": "The optimiser's points go through the program's interface for dynamics, which can warn of a trajectory's energy whenever the search jumps to an unrelated structure. A real change of electronic state at a given structure shows against its single point, and is then listed as a doubt."}, "known_errors": ["This sort of step missed our check against measurements. Against 3 measured activation energies of hydrides' and HCl's sticking on Si(001) and Ge(001), with zero-point terms added and the lowest of our mechanisms for each, r²SCAN+rVV10 was off by 0.33 eV on average (98% of their mean size), and too low in each. On the same structures the error was 0.26 eV (77%) in HSE06-D3(BJ), 0.21 eV (62%) in rev-vdW-DF2, 0.19 eV (57%) in RPBE. An apparent activation energy of sticking is only a rough measure of the saddle's energy from the gas.", "In 94 random steps of this kind, a second search with two to four times the tries found a path more than 0.1 eV lower, or one with no barrier, in 6, where barriers averaged 1.0 eV. Six slower ones hadn't ended, and neither search can find a mechanism that wasn't among its routes.", "On our structures, mostly of non-metals, VASP's single points repeated 133 of r²SCAN+rVV10's barriers to 0.008 eV on average (1% of their mean size), and 159 reaction energies to 0.012 eV (1%). A finer k-mesh moved such values by under 0.01 eV on average (under 1%), and by 0.17 eV at most.", "Energies are electronic ones, extrapolated to no smearing, with no zero-point, thermal or entropy terms and no spin–orbit coupling. They hold for this slab and coverage, and the slab's size wasn't varied for this case."], "doubts": ["Some of these results are doubtful; see the notes after them."], "reacting_bonds": {"site_and_mechanism": "GeH₃ goes to a surface Ge atom and GeH₃ to the other", "bonds_to_form": ["Ge159–Ge12", "Ge160–Ge11"], "bonds_to_break": ["Ge159–Ge160"]}, "outcome": "One saddle was found on the path.", "values": [{"quantity": "barrier", "definition": "The energy of the saddle less that of the adsorbed complex. The path itself starts 0.05 eV above the latter, and no barrier between those two was calculated.", "eV": {"r²SCAN+rVV10": 0.94, "HSE06-D3(BJ)": 1.01, "rev-vdW-DF2": 0.96, "RPBE": 0.83, "ωB97M-V on a cluster": 1.18}, "agreement": "The slab's 3 methods with dispersion span 0.07 eV, or 7% of r²SCAN+rVV10's value.", "zero_point_term_to_add_eV": {"r²SCAN+rVV10": -0.05}}, {"quantity": "saddle's energy from the gas", "definition": "The energy of the saddle less that of the reactants apart. It's negative where the saddle lies below the gas's level.", "eV": {"r²SCAN+rVV10": 0.44, "HSE06-D3(BJ)": 0.32, "rev-vdW-DF2": 0.51, "RPBE": 1.12, "ωB97M-V on a cluster": 0.57}, "agreement": "The slab's 3 methods with dispersion agree on the sign, and span 0.19 eV, or 43% of r²SCAN+rVV10's value. RPBE, without dispersion, has the same sign as r²SCAN+rVV10.", "zero_point_term_to_add_eV": {"r²SCAN+rVV10": -0.04}}, {"quantity": "reverse barrier, with further reactions", "definition": "The energy of the saddle less that of the path's end. It isn't that of the equation as written, since other bonds have changed too (in the path's end, Ge12–H164 formed).", "eV": {"r²SCAN+rVV10": 1.21, "HSE06-D3(BJ)": 1.27, "rev-vdW-DF2": 1.12, "RPBE": 1.03, "ωB97M-V on a cluster": 1.43}, "agreement": "The slab's 3 methods with dispersion span 0.15 eV, or 12% of r²SCAN+rVV10's value.", "zero_point_term_to_add_eV": {"r²SCAN+rVV10": -0.01}}, {"quantity": "largest rise", "definition": "Each method's own largest rise from one state to a later one, between the reactants and the products, among the states that it calculated. In r²SCAN+rVV10 it's from the adsorbed complex to the saddle.", "eV": {"r²SCAN+rVV10": 0.94, "HSE06-D3(BJ)": 1.01, "rev-vdW-DF2": 0.96, "RPBE": 1.12, "ωB97M-V on a cluster": 1.18}, "agreement": "The slab's 3 methods with dispersion span 0.07 eV, or 7% of r²SCAN+rVV10's value.", "zero_point_term_to_add_eV": {"r²SCAN+rVV10": -0.05}}, {"quantity": "adsorption energy", "definition": "The energy of the adsorbed complex less that of the reactants apart. It's negative where the gas binds, before it reacts. Only places near the reacting sites were searched.", "eV": {"r²SCAN+rVV10": -0.5, "HSE06-D3(BJ)": -0.7, "rev-vdW-DF2": -0.45, "RPBE": 0.29, "ωB97M-V on a cluster": -0.61}, "agreement": "The slab's 3 methods with dispersion agree on the sign, and span 0.25 eV, or 50% of r²SCAN+rVV10's value. RPBE, without dispersion, has the opposite sign to r²SCAN+rVV10.", "zero_point_term_to_add_eV": {"r²SCAN+rVV10": 0.01}}, {"quantity": "reaction energy, with further reactions", "definition": "The energy of the path's end less that of the reactants apart. It's negative where the step releases energy. The product is the minimum in which this path ends, and may not be the lowest. It isn't that of the equation as written, since other bonds have changed too (in the path's end, Ge12–H164 formed).", "eV": {"r²SCAN+rVV10": -0.77, "HSE06-D3(BJ)": -0.95, "rev-vdW-DF2": -0.61, "RPBE": 0.1, "ωB97M-V on a cluster": -0.86}, "agreement": "The slab's 3 methods with dispersion agree on the sign, and span 0.34 eV, or 44% of r²SCAN+rVV10's value. RPBE, without dispersion, has the opposite sign to r²SCAN+rVV10.", "zero_point_term_to_add_eV": {"r²SCAN+rVV10": -0.03}}, {"quantity": "reaction energy to the lowest product found", "definition": "The same equation's energy, to the lowest product of a separate search over sites and conformers, which a learned potential proposed and DFT relaxed. No path to that product was calculated. This case's series take this value. Its route or site, before it relaxed: GeH₃ goes to a surface Ge atom and GeH₃ to the other. In it Ge11 is bonded to Si27, Ge160, Ge23 and Ge12; Ge12 is bonded to Ge24, Ge28, Ge159 and Ge11; Ge159 is bonded to H164, H165, H166 and Ge12; Ge160 is bonded to H163, H162, H161 and Ge11.", "eV": {"r²SCAN+rVV10": -2.14, "HSE06-D3(BJ)": -2.36, "rev-vdW-DF2": -1.79, "RPBE": -1.18}, "agreement": "The slab's 3 methods with dispersion agree on the sign, and span 0.57 eV, or 27% of r²SCAN+rVV10's value. RPBE, without dispersion, has the same sign as r²SCAN+rVV10."}], "rate_constants": {"about": "log₁₀ of rates in s⁻¹ over one saddle at one site, by harmonic transition-state theory. Each takes its method's energies, and r²SCAN+rVV10's quantum vibrations of the atoms that the zero-point terms cover, with those under 50 cm⁻¹ raised to that. The spread is that of the methods with dispersion. It isn't the whole error, since tunnelling, other paths, anharmonic motion and the other atoms' entropy are left out. None is given where a barrier is too low for the theory, or from a molecule that the method binds by under 3kT. They haven't been checked against measurements, and aren't rates of growth or etching.", "tables": [{"of": "From the gas over the saddle. It's for a free site and an ideal gas at 1 Torr, and holds while adsorbed molecules mostly desorb again. None is given where they would mostly fill the site.", "rates": [{"celsius": 400, "log10_per_second": {"r²SCAN+rVV10": -2.2, "HSE06-D3(BJ)": -1.2, "rev-vdW-DF2": -2.7, "RPBE": -7.3, "ωB97M-V on a cluster": -3.1}, "spread_in_decades": 1.9}, {"celsius": 600, "log10_per_second": {"r²SCAN+rVV10": -1.3, "HSE06-D3(BJ)": -0.6, "rev-vdW-DF2": -1.7, "RPBE": -5.2, "ωB97M-V on a cluster": -2.0}, "spread_in_decades": 1.4}, {"celsius": 800, "log10_per_second": {"r²SCAN+rVV10": -0.7, "HSE06-D3(BJ)": -0.1, "rev-vdW-DF2": -1.0, "RPBE": -3.9, "ωB97M-V on a cluster": -1.3}, "spread_in_decades": 1.2}, {"celsius": 1000, "log10_per_second": {"r²SCAN+rVV10": -0.3, "HSE06-D3(BJ)": 0.2, "rev-vdW-DF2": -0.6, "RPBE": -3.0, "ωB97M-V on a cluster": -0.8}, "spread_in_decades": 1.0}]}, {"of": "From the adsorbed complex over the saddle. The molecule can desorb instead, so this doesn't rank gases by how readily they react.", "rates": [{"celsius": 400, "log10_per_second": {"r²SCAN+rVV10": 5.4, "HSE06-D3(BJ)": 4.9, "rev-vdW-DF2": 5.3, "RPBE": null, "ωB97M-V on a cluster": 3.6}, "spread_in_decades": 1.8}, {"celsius": 600, "log10_per_second": {"r²SCAN+rVV10": 7.0, "HSE06-D3(BJ)": 6.6, "rev-vdW-DF2": 6.9, "RPBE": null, "ωB97M-V on a cluster": 5.6}, "spread_in_decades": 1.4}, {"celsius": 800, "log10_per_second": {"r²SCAN+rVV10": 8.0, "HSE06-D3(BJ)": 7.6, "rev-vdW-DF2": 7.9, "RPBE": null, "ωB97M-V on a cluster": 6.8}, "spread_in_decades": 1.2}, {"celsius": 1000, "log10_per_second": {"r²SCAN+rVV10": 8.6, "HSE06-D3(BJ)": 8.3, "rev-vdW-DF2": 8.6, "RPBE": null, "ωB97M-V on a cluster": 7.7}, "spread_in_decades": 0.9}]}]}, "states": {"about": "All of these are r²SCAN+rVV10's, unless a key names another method. An atom's number is its place in the cell, and a bonded neighbour is any atom within about 1.3 times the sum of the covalent radii, which at a saddle can be a mere contact. Energies count from the surface before the step, with any arriving gas far away. An imaginary wavenumber is from DFT's curvature along a direction that the optimiser's model gave, so its size is a lower limit. Stiff vibrations are the harmonic ones above 1300 cm⁻¹, of the atoms around the reacting bonds alone. Bader's charges are left out where their basins were doubtful, and on a slab with covalent bonds between like atoms, where their signs can mislead. Löwdin's are on another scale, and are too positive by the electrons that their orbitals miss, as their mean shows. A slab's gap and edges are those of the whole thin slab at its k-points, surface states and underside included, so they aren't the material's own. Those points omit Γ, so they can overstate even the slab's gap, and serve only to compare states. Where a molecule has no bound empty level, its LUMO is a state of its box. The dipole is the whole cell's, and is positive where its positive end is on top.", "in_order": [{"state": "the surface before the step", "is": "a minimum", "bonded_neighbours_Å": {"Ge11": "Si27 2.46, Ge12 2.48, Ge23 2.50", "Ge12": "Ge24 2.40, Ge28 2.41, Ge11 2.48"}, "loewdin_charges_e": {"Ge11": -0.13, "Ge12": 0.22, "mean of all atoms": 0.03}, "gap_eV": {"r²SCAN+rVV10": 1.13, "HSE06-D3(BJ)": 1.54}, "band_edges_from_the_vacuum_eV": {"r²SCAN+rVV10": {"highest_filled": -5.02, "lowest_empty": -3.89}, "HSE06-D3(BJ)": {"highest_filled": -5.21, "lowest_empty": -3.67}}, "dipole_e_Å": 0.19}, {"state": "the arriving gas", "is": "a molecule of Ge₂H₆", "lengths_Å": {"Ge159–Ge160": 2.4}, "stiff_vibrations_per_cm": [2136, 2141, 2145, 2146, 2155, 2156], "bonded_neighbours_Å": {"Ge159": "H166 1.52, H165 1.52, H164 1.52, Ge160 2.40", "Ge160": "H162 1.52, H163 1.52, H161 1.52, Ge159 2.40"}, "loewdin_charges_e": {"Ge159": 0.28, "Ge160": 0.28, "mean of all atoms": 0.04}, "homo_lumo_gap_eV": {"r²SCAN+rVV10": 6.99, "HSE06-D3(BJ)": 7.16}}, {"state": "the adsorbed complex", "is": "a minimum off the path, the lowest that was found with the gas whole, which may lie at another site", "energy_eV": -0.5, "lengths_Å": {"Ge159–Ge160": 2.4, "H163–Ge12": 1.93, "Ge160–Ge12": 3.36}, "stiff_vibrations_per_cm": [1791, 2135, 2144, 2155, 2163, 2169], "bonded_neighbours_Å": {"Ge12": "H163 1.93, Ge24 2.42, Ge28 2.42, Ge11 2.52", "Ge159": "H166 1.52, H164 1.52, H165 1.52, Ge160 2.40", "Ge160": "H162 1.52, H161 1.52, H163 1.59, Ge159 2.40", "H163": "Ge160 1.59, Ge12 1.93"}, "loewdin_charges_e": {"Ge12": 0.2, "Ge159": 0.28, "Ge160": 0.35, "H163": -0.06, "mean of all atoms": 0.03}, "gap_eV": {"r²SCAN+rVV10": 1.36, "HSE06-D3(BJ)": 1.78}, "dipole_e_Å": 0.5, "other_bonds_since_the_reactants": "Ge12–H163 formed"}, {"state": "the path's start", "is": "a minimum", "energy_eV": -0.45, "lengths_Å": {"Ge159–Ge12": 3.2, "Ge160–Ge11": 4.02, "Ge159–Ge160": 2.41}, "other_bonds_since_the_reactants": "Ge12–H164 formed"}, {"state": "the saddle", "is": "a saddle", "energy_eV": 0.44, "lengths_Å": {"Ge159–Ge12": 2.99, "Ge160–Ge11": 2.78, "Ge159–Ge160": 2.65}, "angles_deg": {"Ge160–Ge159–Ge12": 96, "Ge159–Ge160–Ge11": 77}, "imaginary_wavenumber_per_cm": 206, "stiff_vibrations_per_cm": [1451, 1935, 1961, 2019, 2029, 2117], "bonded_neighbours_Å": {"Ge11": "Si27 2.41, Ge23 2.46, Ge12 2.48, Ge160 2.78", "Ge12": "H164 1.74, Ge24 2.40, Ge28 2.41, Ge11 2.48, Ge159 2.99", "Ge159": "H166 1.55, H165 1.56, H164 1.70, Ge160 2.65, Ge12 2.99", "Ge160": "H163 1.53, H161 1.55, H162 1.55, Ge159 2.65, Ge11 2.78"}, "loewdin_charges_e": {"Ge11": -0.12, "Ge12": 0.17, "Ge159": 0.26, "Ge160": 0.3, "mean of all atoms": 0.03}, "gap_eV": {"r²SCAN+rVV10": 1.61, "HSE06-D3(BJ)": 2.02}, "dipole_e_Å": 0.23, "other_bonds_since_the_reactants": "Ge12–H164 formed"}, {"state": "the path's end", "is": "a minimum", "energy_eV": -0.77, "lengths_Å": {"Ge159–Ge12": 2.89, "Ge160–Ge11": 2.41, "Ge159–Ge160": 4.39}, "stiff_vibrations_per_cm": [1485, 1888, 1907, 2122, 2139, 2148], "bonded_neighbours_Å": {"Ge11": "Si27 2.38, Ge160 2.41, Ge23 2.43, Ge12 2.48", "Ge12": "H164 1.74, Ge24 2.41, Ge28 2.43, Ge11 2.48, Ge159 2.89", "Ge159": "H165 1.58, H166 1.58, H164 1.69, Ge12 2.89", "Ge160": "H163 1.52, H161 1.52, H162 1.53, Ge11 2.41"}, "loewdin_charges_e": {"Ge11": -0.02, "Ge12": 0.2, "Ge159": 0.05, "Ge160": 0.28, "mean of all atoms": 0.03}, "gap_eV": {"r²SCAN+rVV10": 1.86, "HSE06-D3(BJ)": 2.29}, "dipole_e_Å": 0.09, "other_bonds_since_the_reactants": "Ge12–H164 formed"}]}, "structures": {"about": "Positions in Å of the reacting groups and the atoms that hold them, with the vacuum along +z. The slab is periodic in its plane, so two bonded atoms may be printed a cell apart. The minima and saddles are r²SCAN+rVV10's.", "the path's start": "Ge11 8.15 7.79 15.77; Ge12 10.57 7.71 15.07; Ge23 7.80 5.88 14.19; Ge24 11.49 5.71 14.10; Si27 7.85 9.55 14.09; Ge28 11.47 9.65 13.95; Ge159 11.38 7.53 18.16; Ge160 9.87 9.11 19.16; H161 10.62 9.85 20.26; H162 9.40 10.09 18.10; H163 8.69 8.36 19.76; H164 11.65 7.99 16.66; H165 12.79 7.51 18.75; H166 10.85 6.10 18.04", "the saddle": "Ge11 8.27 7.77 15.56; Ge12 10.71 7.72 15.13; Ge23 7.79 5.81 14.16; Ge24 11.50 5.69 14.11; Si27 7.84 9.61 14.07; Ge28 11.47 9.68 13.96; Ge159 10.46 7.49 18.10; Ge160 8.02 8.49 18.24; H161 8.50 9.48 19.33; H162 6.83 9.29 17.65; H163 7.45 7.24 18.91; H164 11.31 8.03 16.74; H165 11.72 7.47 19.03; H166 10.30 6.01 17.66", "the path's end": "Ge11 8.37 7.77 15.38; Ge12 10.85 7.70 15.31; Ge23 7.80 5.77 14.14; Ge24 11.48 5.71 14.10; Si27 7.84 9.65 14.03; Ge28 11.47 9.63 13.98; Ge159 11.85 7.17 17.98; Ge160 7.53 7.90 17.64; H161 8.40 8.84 18.47; H162 6.10 8.44 17.62; H163 7.54 6.52 18.28; H164 11.42 8.34 16.83; H165 12.87 6.45 17.02; H166 10.63 6.23 17.59"}, "notes_on_the_results": {"doubts": ["At the path's end one of a fragment's own H atoms bridges to its site. The equation's product has no such bridge, and the way on to it wasn't calculated.", "By the path's end, Ge12–H164 formed too. The equation doesn't show that, and the energies include it."]}, "run_times": ["relaxations with the learned potential PET-MAD and D3(BJ) (158 atoms): 39 s on 8 vCPUs (AMD EPYC).", "r²SCAN+rVV10 relaxation in our DFT code, with the learned potential PET-MAD choosing the steps, 8 runs (158 to 166 atoms): 91 to 313 s each on 16 vCPUs (AMD EPYC, Intel Xeon).", "r²SCAN+rVV10 single point in our DFT code, with a search for lower electronic states, 11 runs (158 to 166 atoms): 177 to 292 s each on 16 vCPUs (AMD EPYC).", "search for the step's paths with the learned potential PET-MAD and D3(BJ) (166 atoms): 2,537 s on 16 vCPUs (AMD EPYC).", "r²SCAN+rVV10 relaxation of a molecule in our DFT code, with the learned potential PET-MAD choosing the steps (8 atoms): 21 s on 8 vCPUs (AMD EPYC).", "r²SCAN+rVV10 single point of a molecule in our DFT code, with a search for lower electronic states (8 atoms): 20 s on 8 vCPUs (AMD EPYC).", "r²SCAN+rVV10 search for saddles and their ends in our DFT code, with the learned potential PET-MAD choosing the steps (166 atoms): 1,343 s on 16 vCPUs (AMD EPYC).", "rev-vdW-DF2 single point of a molecule in our DFT code, with a search for lower electronic states (8 atoms): 14 s on 8 vCPUs (AMD EPYC).", "RPBE single point of a molecule in our DFT code, with a search for lower electronic states (8 atoms): 6 s on 8 vCPUs (AMD EPYC).", "HSE06-D3(BJ) single point of a molecule in our DFT code, with a search for lower electronic states (8 atoms): 18 s on 8 vCPUs (AMD EPYC).", "rev-vdW-DF2 single point in our DFT code, with a search for lower electronic states, 2 runs (158 to 166 atoms): 116 to 117 s each on 16 vCPUs (AMD EPYC).", "RPBE single point in our DFT code, with a search for lower electronic states, 2 runs (158 to 166 atoms): 125 to 159 s each on 16 vCPUs (AMD EPYC).", "HSE06-D3(BJ) single point in our DFT code, with a search for lower electronic states, 2 runs (158 to 166 atoms): 27 to 30 s each on one H200.", "rev-vdW-DF2 single points on 3 structures in our DFT code, with a search for lower electronic states (166 atoms): 516 s on 16 vCPUs (AMD EPYC).", "RPBE single points on 3 structures in our DFT code, with a search for lower electronic states (166 atoms): 521 s on 16 vCPUs (AMD EPYC).", "HSE06-D3(BJ) single points on 3 structures in our DFT code, with a search for lower electronic states (166 atoms): 93 s on one H200.", "r²SCAN+rVV10 force constants by finite differences in our DFT code, 4 runs (158 to 166 atoms): 944 to 2,223 s each on 16 vCPUs (AMD EPYC).", "r²SCAN+rVV10 force constants by finite differences in our DFT code (8 atoms): 106 s on 8 vCPUs (AMD EPYC).", "search for the lowest product with the learned potential PET-MAD and D3(BJ) (166 atoms): 456 s on 16 vCPUs (AMD EPYC).", "ωB97M-V single point in our DFT code, with a search for lower electronic states (166 atoms): 99 s on one H200.", "single points of a molecule or a capped cluster in HSE06-D3(BJ), ωB97M-V, r²SCAN+rVV10, in a triple-zeta basis, in our DFT code, 2 runs (8 to 21 atoms): 7 to 40 s each on 8 vCPUs (AMD EPYC).", "single points of a molecule or a capped cluster in HSE06-D3(BJ), ωB97M-V, r²SCAN+rVV10, in a triple-zeta basis, in our DFT code, 3 runs (29 atoms): 40 to 46 s each on 16 vCPUs (AMD EPYC)."]}